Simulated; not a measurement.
{"formula": "Ba3Al2As4", "space_group": "Pnma", "property": "Bader charges", "method": {"name": "r²SCAN+rVV10, with Bader's analysis of the density", "program": "our DFT code", "known_error": "In our tests on over 100 crystals, our DFT code's and VASP's mean charges of an element differed by 0.01 e in the median, and by about 0.3 e at most, in perchlorates, where our DFT code's match a calculation with all the electrons."}, "notes": ["A Bader charge is not an oxidation state: in a salt it's usually smaller, and in an alloy it also counts how the atoms share the space.", "Our own script averages the atoms' charges, and gives any maximum of the density on a bond between two like atoms of a non-metal or metalloid to those atoms.", "The remaining notes are on the crystal's structure and ground state.", "The gap in r²SCAN+rVV10 is typically 20 to 30% too narrow, by our tests."], "values": {"mean_charges_e": {"Ba": 1.33, "Al": 1.99, "As": -2.0}, "mean_basin_volumes_Å3": {"Ba": 28.4, "Al": 7.7, "As": 40.0}}, "structure": {"cell": {"a": 7.441, "b": 11.796, "c": 11.88}, "sites": [["Ba", "4c", 0.0934, 0.25, 0.2384], ["Ba", "8d", 0.0807, 0.076, 0.8622], ["Al", "8d", 0.0593, 0.1256, 0.5374], ["As", "4c", 0.3148, 0.25, 0.4721], ["As", "4c", 0.4075, 0.25, 0.8258], ["As", "8d", 0.158, 0.559, 0.6136]], "relaxed_in": "r²SCAN+rVV10", "starting_structure": "a calculated one from the Materials Project"}, "ground_state": {"method": "r²SCAN+rVV10", "program": "our DFT code", "energy_above_hull_meV_per_atom": 0, "magnetic_order": "none"}, "notes_on_the_results": {"notes": ["The remaining notes are on the crystal's structure and ground state.", "An estimate puts this formula's other structure higher. It rests on a stored DFT result in our DFT code's r²SCAN, shifted by a fit to the scale of our DFT code's r²SCAN+rVV10. Only the shift depends on a structure that a learned potential relaxed."]}, "run_times": {"this_property": ["Our DFT code, r²SCAN+rVV10 single point with Bader charges (36 atoms, 54 k-points): 55 s on 16 vCPUs (AMD EPYC)."]}}